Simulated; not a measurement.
{"formula": "Sc3CrO6", "space_group": "R-3", "property": "the electronic and static permittivities, Born charges and optical vibrations at Γ", "method": {"name": "the dielectric response, starting from the crystal as relaxed in r²SCAN+D3", "program": "our DFT code", "run_in": "r²SCAN+D3, with HSE06's ε∞", "as_run": ["Our DFT code calculated the vibrations at Γ and the Born charges in r²SCAN+D3, from the forces and the Berry phases with atoms moved, for the relaxed crystal, in its magnetic order and averaged over that order's domains. Perturbation theory here doesn't take that functional with spin, so the electronic permittivity is HSE06's, on the same structure. In our tests HSE06's electronic permittivity was 5% below the measured one in MnO, and 7 to 25% below PBEsol+U's in four oxides."], "by_quantity": ["birefringence: HSE06, on the structure from r²SCAN+D3, of the electrons alone, at long wavelengths; in size", "electronic permittivity: HSE06, on the structure from r²SCAN+D3", "refractive index: HSE06, on the structure from r²SCAN+D3, of the electrons alone, at long wavelengths"], "in_general": "Perturbation theory gives the electronic permittivity and, except in most magnets, the Born charges. Where it can't take the ground state's functional, another stands in. Harmonic vibrations give the ions' part. Against measurements, r²SCAN's electronic permittivity was typically 5% off (HSE06's 2%), at worst 31% high or 66% low, and the top frequency 3%. Across 120 crystals, r²SCAN's static permittivity was typically 4% off below 20, and 21% above. Our DFT code gives the electrons' response and force constants. A repeat uses VASP. Our own scripts take slopes where runs give only forces or Berry phases, impose symmetry and sum rules, find the modes, and apply Gonze and Lee's formulas."}, "notes": ["Our DFT code calculated the vibrations at Γ and the Born charges in r²SCAN+D3, from the forces and the Berry phases with atoms moved, for the relaxed crystal, in its magnetic order and averaged over that order's domains. Perturbation theory here doesn't take that functional with spin, so the electronic permittivity is HSE06's, on the same structure. In our tests HSE06's electronic permittivity was 5% below the measured one in MnO, and 7 to 25% below PBEsol+U's in four oxides."], "values": {"electronic_permittivity": "4.12 (in HSE06, on the structure from r²SCAN+D3)", "static_permittivity": 12.9, "refractive_index": "2.03 (in HSE06, on the structure from r²SCAN+D3)", "birefringence": "0.017 (in HSE06, on the structure from r²SCAN+D3)", "lowest_optical_vibration_at_Γ_in_cm⁻¹": "166 (in r²SCAN+D3)", "highest_vibration_at_Γ_without_the_longitudinal_shift_in_cm⁻¹": "705 (in r²SCAN+D3)", "highest_vibration_at_Γ_with_the_longitudinal_shift_in_cm⁻¹": 764}, "structure": {"cell": {"a": 8.748, "c": 10.179}, "sites": [["Sc", "18f", 0.0429, 0.2675, 0.2046], ["Cr", "3a", 0, 0, 0], ["Cr", "3b", 0, 0, 0.5], ["O", "18f", 0.0244, 0.2082, 0.4007], ["O", "18f", 0.0275, 0.1868, 0.8788]], "relaxed_in": "r²SCAN+D3", "starting_structure": "a calculated one from the Alexandria database"}, "notes_on_the_results": {"notes": ["Electronic permittivity ε∞, with the ions held: 4.14 in the plane of a and b and 4.07 along c, with a mean of 4.12. Well below the gap and above the vibrations, the mean gives a refractive index of 2.030, and the birefringence is 0.017, with the lower index for a field along c.", "Born charges in e, as means over directions: Sc +3.77, Cr1 +3.03 (principal values +2.68, +2.68 and +3.74), Cr2 +3.15 (principal values +2.35, +3.55 and +3.55), O1 −2.40 (principal values −3.09, −2.11 and −1.99), O2 −2.41 (principal values −3.06, −2.48 and −1.69).", "Static permittivity, with the ions free and the cell held: 13.2 in the plane of a and b and 12.2 along c, with a mean of 12.9. Of the 8.74 that the ions add to the mean, 1.65 comes from the vibration at 319 cm⁻¹ (kinetic energy 41% O, 32% Sc and 27% Cr), 1.33 from that at 407 cm⁻¹ (64% O, 19% Cr and 17% Sc) and 1.13 from that at 437 cm⁻¹ (60% O, 25% Cr and 15% Sc). The lowest vibration that adds 0.1 or more is at 247 cm⁻¹ (66% Sc, 17% O and 17% Cr), and adds 0.11. The polar vibrations' mean frequency, weighted by what each adds and taken over inverse squares, is 388 cm⁻¹.", "Optical vibrations at Γ, without the longitudinal shift, run from 166 to 705 cm⁻¹, and number 57. The lowest one's kinetic energy is 58% Sc, 29% O and 13% Cr, and the highest one's 98% O. With the field that a long polar wave brings, the highest frequency in any direction is 764 cm⁻¹, and that vibration's kinetic energy is 72% O and 21% Sc.", "For comparison, the crystal was relaxed again and calculated wholly in PBEsol, with a U of 2.8 eV on Cr, without dispersion forces. Its volume there is 0.2% smaller. That gives a mean electronic permittivity of 4.90 and a static one of 13.9, with the lowest vibration at 163 cm⁻¹."]}, "run_times": {"this_calculation": ["Our DFT code, r²SCAN+D3 finite-difference Γ-point phonons with their ground state (40 atoms, 3×3×3 k-mesh, spin-polarised): 69 min on 16 vCPUs (AMD EPYC).", "Our DFT code, r²SCAN+D3 single point with Berry-phase polarisation, 41 runs (40 atoms, 3×3×3 k-mesh, spin-polarised): 54 s to 6.6 min each on 16 vCPUs, summing to 1.7 h.", "Our DFT code, HSE06 single point (40 atoms, 9 k-points, spin-polarised): 73 s on 16 vCPUs (AMD EPYC).", "Our DFT code, HSE06 DFPT permittivity and Born charges with their ground state (40 atoms, 9 k-points, spin-polarised): 7.8 min on 32 vCPUs (AMD EPYC).", "Our DFT code, PBEsol+U single point (40 atoms, 3×3×3 k-mesh, spin-polarised): 32 s on 4 vCPUs (Intel Xeon).", "Our DFT code, PBEsol+U single point (40 atoms, 98 k-points, spin-polarised): 31 s on 16 vCPUs (Intel Xeon).", "Our DFT code, PBEsol+U relaxation (40 atoms, 3×3×3 k-mesh, spin-polarised, 5 steps): 32 s on 16 vCPUs (AMD EPYC).", "Our DFT code, PBEsol+U single point with band energies, 2 runs (40 atoms, 98 k-points, spin-polarised): 48 s (bands at 44 k-points) and 54 s (bands at 42 k-points) on 16 vCPUs (AMD EPYC).", "Our DFT code, PBEsol+U DFPT Γ-point phonons, permittivity and Born charges with their ground state (40 atoms, 3×3×3 k-mesh, spin-polarised): 52 min on 16 vCPUs (AMD EPYC).", "Together these used 65 vCPU-hours."]}}